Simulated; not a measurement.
{"reaction": "InH2I → InHI + H", "what": "Loss of H from dihydridoiodoindium as a radical, in the gas", "about": "Each species is calculated as one uncharged molecule in vacuum, in its lowest form found, whatever its form in a real solid, liquid or vapour. Molecules are chosen to fill series, and some have never been made.", "series": ["Loss of H from MH2I as a radical, in the gas", "Loss of X from InIX2 as a radical, in the gas", "Loss of H from InH2Z as a radical, in the gas", "Loss of H from InHₙI₃₋ₙ as a radical, in the gas"], "method": {"program": "The DFT code, in Gaussian basis sets, with all electrons and scalar relativity (X2C).", "structures": "Shapes, conformers and spins were searched with the learned potential OrbMol-v2. The lowest few of each spin were then relaxed in PBE0-D3(BJ), which also gave the harmonic vibrations. That used x2c-TZVPPall on C and H, and the energies' basis on other atoms.", "energies": "Single points on those structures, each with a search for lower electronic states, in x2c-TZVPPall (quadruple zeta from K on) with added diffuse functions, and with no counterpoise correction. Open shells are unrestricted, and so is a singlet where that lowers it. Each species has the spin that is lowest in ωB97M-V, which is the main method. ωB97M(2) is a double hybrid.", "CCSD(T)": "On restricted Hartree–Fock orbitals, in x2c-TZVPPall, plus MP2's change on going to x2c-QZVPPall with added diffuse functions. Hf to Hg instead have cc-pwCVTZ-PP and cc-pwCVQZ-PP, with core potentials. The valence is correlated, with any shells just under it, and the rest is frozen. It isn't extrapolated to a complete basis.", "thermal_terms": "An ideal gas at 1 bar, of rigid rotors with PBE0-D3(BJ)'s unscaled harmonic vibrations. The entropy of modes under about 100 cm⁻¹ is damped by Grimme's formula. Only one conformer counts, so entropies and free energies of floppy molecules are rough. All the methods share these terms, and the spin–orbit shift.", "charges_and_bond_orders": "Intrinsic charges and spin populations come from the DFT code's own form of intrinsic atomic orbitals, and bond orders are Wiberg–Mayer indices in similar orbitals.", "spin_orbit_coupling": "Its shift is that of self-consistent two-component PBE0, in a triple-zeta basis with spin–orbit core potentials on heavy atoms. A light degenerate radical has its first-order lowering instead, and a free F, Cl or Br atom has its hydride's shift plus that lowering (an atom's from the DFT code's built-in PBE atom)."}, "check_against_measurements": "This reaction counts as unchecked, as the check had too few cases like it. On 36 measured main-group bond enthalpies (nearly all to H, halogens or alkyls, and none of them to Ga or In), ωB97M-V is off by a mean of 10 kJ/mol (3.1%), and passes the marks that were set beforehand.", "check_of_the_search": "Of 139 random reactions that were searched again, with 2.5 times the effort and other random starts, 0 of 263 species and 2 of 32 saddles came out over 4 kJ/mol lower. The largest fall in a barrier was 41 kJ/mol (13%). The reaction enthalpies moved by a mean of 0.1 kJ/mol (0.04%). That leaves out 1 whose repeat hadn't ended.", "products_less_reactants": {"enthalpy_at_298_K_kJ_per_mol": {"ωB97M-V": 288.9, "PBE0-D3(BJ)": 271.7, "r²SCAN-D4": 272.1, "ωB97M(2)": 287.0, "CCSD(T)": 285.8}, "agreement": "The 5 values agree on its sign. They span 17 kJ/mol, or 6% of ωB97M-V's.", "its_parts_kJ_per_mol": {"ωB97M-V electronic energy": 303.6, "spin–orbit shift": -0.5, "PBE0-D3(BJ) zero-point energy": -19.4, "heating to 298 K": 5.2}, "PBE0-D3(BJ)_entropy_at_298_K_J_per_mol_K": 119, "ωB97M-V_Gibbs_energy_at_1_bar_kJ_per_mol": {"298 K": 253, "500 K": 229, "700 K": 204}, "D3(BJ)_dispersion's_part_of_PBE0's_value_kJ_per_mol": 0.9}, "the_broken_bond_in_PBE0-D3(BJ)": {"ligand": "H", "distances_Å": {"In–H": 1.71}, "bond_order": 0.91, "relaxed_force_constant_N_per_m": 199, "ligand's_intrinsic_charge_e": -0.17, "ligand's_Bader_charge_e": -0.32, "electronic_energy_to_part_the_unrelaxed_fragments_kJ_per_mol": 288, "their_relaxation_afterwards_kJ_per_mol": {"the rest": -3, "the ligand": 0}}, "ceilings_on_the_rate": {"method": "A rough ceiling, as no path was searched: the equilibrium constant, times the rate at which the two products would rejoin if every collision of hard spheres 5 Å across did so, and at most kT/h. A barrier to rejoining, a change of spin or the need to line up makes the real rate lower, perhaps by powers of ten. It's the forward rate alone, in the high-pressure limit, so a small molecule at a reactor's pressure can be far slower, and a surface far faster. The rates aren't checked against measurements, and an error of 10 kJ/mol changes one 8-fold at 300 °C. The methods share their entropies, whose error can be tenfold too, and isn't in the spread.", "200 °C": {"log10_of_the_rate_per_s": {"ωB97M-V": -15.1, "PBE0-D3(BJ)": -13.1, "r²SCAN-D4": -13.2, "ωB97M(2)": -14.8, "CCSD(T)": -14.7}, "spread_across_methods_in_powers_of_ten": 1.9, "in_ωB97M-V": {"set_by": "the products' parting", "ΔH_kJ_per_mol": 290, "log10_of_the_prefactor_of_exp(−ΔH/RT)_per_s": 17.0}}, "300 °C": {"log10_of_the_rate_per_s": {"ωB97M-V": -9.5, "PBE0-D3(BJ)": -7.9, "r²SCAN-D4": -8.0, "ωB97M(2)": -9.3, "CCSD(T)": -9.2}, "spread_across_methods_in_powers_of_ten": 1.6, "in_ωB97M-V": {"set_by": "the products' parting", "ΔH_kJ_per_mol": 291, "log10_of_the_prefactor_of_exp(−ΔH/RT)_per_s": 17.0}}, "400 °C": {"log10_of_the_rate_per_s": {"ωB97M-V": -5.6, "PBE0-D3(BJ)": -4.2, "r²SCAN-D4": -4.3, "ωB97M(2)": -5.4, "CCSD(T)": -5.3}, "spread_across_methods_in_powers_of_ten": 1.3, "in_ωB97M-V": {"set_by": "the products' parting", "ΔH_kJ_per_mol": 292, "log10_of_the_prefactor_of_exp(−ΔH/RT)_per_s": 17.0}}}, "species": [{"species": "InH2I", "name": "dihydridoiodoindium", "formula": "H2IIn", "spin": "singlet", "starts_relaxed": {"by the learned potential": 16, "by DFT, until clearly higher": 3}, "in_PBE0-D3(BJ)": {"bonds_to_the_centre": [{"ligand": "H", "count": 2, "distances_Å": {"In–H": 1.709}, "bond_order": 0.91, "relaxed_force_constant_N_per_m": 199, "ligand's_intrinsic_charge_e": -0.17}, {"ligand": "I", "count": 1, "distances_Å": {"In–I": 2.674}, "bond_order": 1.07, "relaxed_force_constant_N_per_m": 140, "ligand's_intrinsic_charge_e": -0.25}], "angles_degrees": {"H–In–H": [132], "H–In–I": [114]}, "centre's_charge_e": {"intrinsic": 0.58, "Bader": 1.13}, "dipole_moment_D": 2.31, "highest_filled_level_eV": -7.32, "orbital_gap_eV": 5.22, "zero_point_energy_kJ_per_mol": 32.2, "entropy_at_298_K_J_per_mol_K": 295, "strongest_harmonic_infrared_bands_[cm⁻¹,km/mol]": [[199, 25], [522, 76], [567, 241], [1853, 91], [1864, 213]], "atoms_Å": "In 0.000 0.000 0.000; H 0.424 -1.181 -1.161; H -0.076 1.706 -0.072; I -0.674 -1.014 2.381"}}, {"species": "InHI", "name": "hydridoiodoindium", "formula": "HIIn", "spin": "doublet", "⟨S²⟩_in_ωB97M-V": 0.757, "starts_relaxed": {"by the learned potential": 8, "by DFT, until clearly higher": 3}, "in_PBE0-D3(BJ)": {"bonds_to_the_centre": [{"ligand": "H", "count": 1, "distances_Å": {"In–H": 1.771}, "bond_order": 0.88, "relaxed_force_constant_N_per_m": 144, "ligand's_intrinsic_charge_e": -0.15}, {"ligand": "I", "count": 1, "distances_Å": {"In–I": 2.708}, "bond_order": 1.12, "relaxed_force_constant_N_per_m": 123, "ligand's_intrinsic_charge_e": -0.23}], "angles_degrees": {"H–In–I": [117]}, "centre's_charge_e": {"intrinsic": 0.38, "Bader": 0.78}, "centre's_intrinsic_spin_population": 0.66, "dipole_moment_D": 2.39, "highest_filled_level_eV": -6.08, "orbital_gap_eV": 2.66, "zero_point_energy_kJ_per_mol": 12.8, "entropy_at_298_K_J_per_mol_K": 300, "strongest_harmonic_infrared_bands_[cm⁻¹,km/mol]": [[186, 20], [396, 34], [1566, 182]], "atoms_Å": "In 0.000 0.000 0.000; H -1.655 -0.456 0.438; I 1.349 -1.682 -1.639"}}, {"species": "H", "name": "hydrogen atom", "formula": "H", "smiles": "[H]", "spin": "doublet", "⟨S²⟩_in_ωB97M-V": 0.75}], "run_times": ["search over shapes, conformers and spins, with the learned potential OrbMol-v2, 2 runs (3 to 4 atoms): 12 s each on 4 vCPUs (AMD EPYC).", "PBE0-D3(BJ) relaxations and vibrations, in the DFT code, 3 runs (1 to 4 atoms): 4 to 172 s each on 4 vCPUs (AMD EPYC, Intel Xeon).", "single points in four functionals, with PBE0's charges and bond orders, in the DFT code, 3 runs (1 to 4 atoms): 7 to 49 s each on 4 vCPUs (AMD EPYC, Intel Xeon).", "PBE0 single points without and with spin–orbit coupling, in the DFT code, 3 runs (1 to 4 atoms): 3 to 18 s each on 4 vCPUs (AMD EPYC).", "CCSD(T) in a triple-zeta basis, and MP2 in a quadruple-zeta one, in the DFT code, 2 runs (3 to 4 atoms): 15 to 22 s each on 8 vCPUs (AMD EPYC).", "CCSD(T) in a triple-zeta basis, and MP2 in a quadruple-zeta one, in the DFT code (1 atoms): 2 s on 4 vCPUs (AMD EPYC).", "PBE0-D3(BJ) single points of the two unrelaxed fragments, in the DFT code (3 atoms): 10 s on 4 vCPUs (AMD EPYC)."]}